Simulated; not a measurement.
{"stack_from_the_bottom_up": "Rh(111) | about 10 Å of melt-quenched W2N | Rh(111)", "subject": "The electrical resistance and the adhesion of a thin melt-quenched film between two conductors, as at the floor of a via in a chip's wiring.", "series": ["Conductors on both sides of about 10 Å of melt-quenched W2N (what changes is the conductor)", "Liners between two crystals of Rh(111) (what changes is the liner, which is one sheet, a film of about 1 nm, or a few such films)"], "method": {"structure": "Plane-wave PAW r²SCAN in our DFT code, at 0 K, with a smooth cutoff centred on 510 eV and no spin–orbit coupling. The slab has 180 atoms and 75 Å², with vacuum beyond it and a dipole correction. Its crystals share one plane lattice, at which each bulk was relaxed along the normal. Each lead's outer planes keep that bulk's spacing, and the upper ones move as one block. The rest was relaxed with 12 k-points in the plane and 0.2 eV of Gaussian smearing, without spin.", "search": "The film's atoms were placed at random and heated to 5000 K between frozen leads, at a chosen density, on the learned potential PET-MAD-XS. It was cooled at once or within up to 7 ps (with every mass set to 40 u), and then briefly warmed to 700 K with the leads and its thickness free. Of 45 such quenches, PET-MAD picked the lowest that kept both leads whole and were nowhere much ordered, or else the least ordered. r²SCAN relaxed 3, which can order one further, and its lowest is given. So they're small samples of a very fast quench, chosen against order, and neither the film's lowest form nor a deposited film.", "resistance": "Landauer transmission at zero bias between two semi-infinite perfect crystals, from plane-wave PAW DFT in our DFT code, in r²SCAN, PBEsol and LAK (the meta-GGA of Lebeda, Aschebrock and Kümmel), all on one structure. The junction's potential comes from a slab of 300 atoms, with about 15 Å or more of each crystal, k-points that span 38 Å or more, a Gaussian smearing of 0.1 eV and no search for lower electronic states. Each crystal's potential comes from a bulk run of its own. The plane waves fade out smoothly around 510 eV in r²SCAN, 480 eV in PBEsol and 570 eV in LAK. The conductance per area, G, is averaged over the electrons' energies at 300 K, with the atoms at rest, and is summed over 74 inequivalent k-points in r²SCAN, on a fixed mesh of 12×12. With G₁ and G₂ the perfect crystals' ballistic conductances, the specific resistance is 1/G − (1/G₁ + 1/G₂)/2, a formula that takes the arriving electrons' directions to be randomised. 1 fΩ m² is 10⁻¹⁵ Ω m².", "adhesion": "The stack is parted at the weakest rigid cut that was found, which may run through the film, along one of its faces or just inside a lead. The rigid work of separation leaves each half's atoms as they were. The potentials ranked 79 partings, and r²SCAN their best 2. The relaxed work is the same cut's, and is lowered by any energy that the quenched film frees by rearranging, so that cut or another may relax to much less. The whole film is also parted rigidly from each lead, which strips off any of its light atoms that have bonded to that lead, and can leave one with no neighbour. Each half keeps the stack's plane lattice, and for the relaxed work was shaken and relaxed by r²SCAN, with no search for reconstructions. The energies are single points with 24 k-points and 0.15 eV of smearing, extrapolated to none, each with a search for lower electronic states, which tries other magnetic orders in r²SCAN only. PBEsol and RPBE use r²SCAN's structures, scaled evenly to their own mean volume of the two leads."}, "checks_and_errors": {"resistance": "This method missed its lab check. On sharp joins of 27 pairs of elemental metals, the main method differed from the resistances measured in cold, mostly sputtered multilayers by a factor of 1.8 on average, with 16 too high, and several off by over threefold. A magnet counted by a quarter of the sum of its two spins' resistances. Without the 4 pairs that mix most in those samples the mean factor was 1.6. Where two pairs' measurements differ by over 75%, it ordered them rightly 83% of the time. Through a layer of h-BN it was many orders of magnitude under the one measurement, whose transferred sheet may not have been in clean contact. We found no usable measurement for a conducting liner, a residue or a compound's join. As a second code, SIESTA with TBtrans repeated 88 of our smaller junctions in PBEsol, on the same structures and by the same formula. Of those, 53 had a liner or residue, and 81 were drawn at random. It gave no result on 2 more. It hadn't finished 2 more. Our DFT code's whole resistance differed from SIESTA's by a median 1.9%, and by at most 17%.", "adhesion": "Works of adhesion missed our lab check, on 12 similar pairs, nearly all with Cu. Clean cells at 0 K differed from the measurements, most of which were made hot, by 99% of their size on average (10 too high).", "our_tests_of_these_stacks": "In 12 stacks without a quenched film, longer leads with refined k-points moved the resistance by under 4%, but by 9% through graphene, and in eight denser k-points moved the work by under 1%. The other samples show how much the arrangement matters. No wider repeat or slower quench was tried.", "limits": "Each sample is one small periodic patch, whose atoms are at rest. Semilocal functionals can make an oxide or a nitride conduct too well."}, "layers_in_r²SCAN": {"lower Rh": {"crystal": "fcc", "surface_cells": 12, "principal_strains_in_the_plane_percent": [0.0, 0.0], "strain_along_the_normal_percent": 0.0}, "W2N": {"atoms": {"W": 40, "N": 20}, "atoms_per_nm2": 79.9, "range_of_their_heights_A": 8.31}, "upper Rh": {"crystal": "fcc", "surface_cells": 12, "principal_strains_in_the_plane_percent": [0.0, 0.0], "strain_along_the_normal_percent": 0.0, "least_angle_between_its_closest_rows_and_those_of_the_crystal_below_deg": 0, "orientation": "the lower lead's"}}, "resistance": {"by_method": {"r²SCAN": {"specific_resistance_fOhm_m2": 2.75, "conductance_per_fOhm_m2": 0.3121, "perfect_crystal's_ballistic_conductance_per_fOhm_m2": 2.22, "percent_of_channels_reflected": 85.9, "change_in_the_resistance_on_every_other_k_point_percent": 1.0}, "PBEsol": {"specific_resistance_fOhm_m2": 2.63, "conductance_per_fOhm_m2": 0.3246, "perfect_crystal's_ballistic_conductance_per_fOhm_m2": 2.2, "percent_of_channels_reflected": 85.2, "change_in_the_resistance_on_every_other_k_point_percent": 1.2}, "LAK": {"specific_resistance_fOhm_m2": 2.89, "conductance_per_fOhm_m2": 0.3, "perfect_crystal's_ballistic_conductance_per_fOhm_m2": 2.25, "percent_of_channels_reflected": 86.6, "change_in_the_resistance_on_every_other_k_point_percent": 0.4}}, "range_across_methods_as_percent_of_their_mean": 9.5, "what_it_adds_to_a_via_of_10_by_10_nm_in_r²SCAN_ohm": 27.5}, "adhesion": {"the weakest cut": {"rigid_work_of_separation_J_m2": {"r²SCAN": 3.72, "PBEsol": 4.14, "RPBE": 2.98}, "relaxed_work_of_separation_J_m2": {"r²SCAN": 3.6, "PBEsol": 4.04, "RPBE": 2.86}, "where": "The cut leaves the film whole, and tears 12 Rh from the lower lead (whose planes have 12).", "work_functions_of_the_relaxed_faces_in_r²SCAN_eV": {"lower half": 5.12, "upper half": 4.6}}, "lower Rh | W2N": {"rigid_work_of_parting_the_whole_film_from_that_lead_J_m2": {"r²SCAN": 5.69, "PBEsol": 5.96, "RPBE": 4.9}}, "W2N | upper Rh": {"rigid_work_of_parting_the_whole_film_from_that_lead_J_m2": {"r²SCAN": 5.93, "PBEsol": 6.21, "RPBE": 5.12}}}, "other_samples": [{"r²SCAN_energy_over_the_given_form_J_m2": 0.038, "r²SCAN_specific_resistance_fOhm_m2": 2.74, "r²SCAN_rigid_work_of_separation_J_m2": 3.69, "r²SCAN_relaxed_work_of_separation_J_m2": 3.55, "notes": ["The film is disordered, apart from any layering.", "The cut leaves the film whole, and tears 12 Rh from the lower lead (whose planes have 12).", "As the halves relaxed, none of the film's 60 atoms moved by over 0.5 Å, and the furthest went 0.3 Å."]}, {"r²SCAN_energy_over_the_given_form_J_m2": 0.12, "r²SCAN_specific_resistance_fOhm_m2": 2.91, "r²SCAN_rigid_work_of_separation_J_m2": 3.77, "r²SCAN_relaxed_work_of_separation_J_m2": 3.51, "notes": ["The film is disordered, apart from any layering.", "The cut leaves the film whole, and tears 12 Rh from the lower lead (whose planes have 12).", "As the halves relaxed, 4 of the film's 60 atoms moved by over 0.5 Å, and the furthest went 0.7 Å."]}], "with_copper_for_comparison": {"Cu(111) | about 10 Å of melt-quenched W2N | Cu(111)": {"specific_resistance_fOhm_m2": {"r²SCAN": 2.57, "PBEsol": 2.42, "LAK": 2.72}, "rigid_work_of_separation_J_m2": {"r²SCAN": 3.1, "PBEsol": 3.23, "RPBE": 2.22}, "notes": ["The cut leaves the film whole, and tears 14 Cu from the lower lead (whose planes have 14)."]}}, "bonds_and_charges_in_r²SCAN": {"W2N": {"its_atoms": {"W": {"atoms": 40, "mean_bader_charge_e": 0.91, "mean_hirshfeld_moment_muB": 0.0}, "N": {"atoms": 20, "mean_bader_charge_e": -1.52, "mean_hirshfeld_moment_muB": 0.0}}, "their_neighbours": {"N-N": {"shortest_A": 2.38}, "N-Rh": {"shortest_A": 1.99, "within_2.56_A": {"for_each_atom": 0.1, "mean_A": 2.07}}, "N-W": {"shortest_A": 1.97, "within_2.59_A": {"for_each_atom": 5.1, "mean_A": 2.12}}, "W-N": {"shortest_A": 1.97, "within_2.59_A": {"for_each_atom": 2.5, "mean_A": 2.12}}, "W-Rh": {"shortest_A": 2.44, "within_3.44_A": {"for_each_atom": 1.4, "mean_A": 2.71}}, "W-W": {"shortest_A": 2.54, "within_3.48_A": {"for_each_atom": 8.8, "mean_A": 2.93}}}, "the_leads'_atoms_that_it_touches_beyond_that_range": {"Rh": {"atoms": 24, "mean_bader_charge_e": -0.23, "mean_hirshfeld_moment_muB": -0.01}}}, "the leads' deeper relaxed planes": {"lower Rh": {"Rh": {"atoms": 24, "mean_bader_charge_e": -0.01, "mean_hirshfeld_moment_muB": -0.07}}, "upper Rh": {"Rh": {"atoms": 24, "mean_bader_charge_e": -0.01, "mean_hirshfeld_moment_muB": -0.07}}}, "net_bader_charge_e_per_nm2": {"lower Rh": -3.9, "W2N": 7.9, "upper Rh": -4.1}}, "notes": ["The film is disordered, apart from any layering: in its most ordered slice of 16 heavy atoms, the strongest Bragg peak off the normal has 0.81 of a lattice's amplitude, against 0.70 for random places.", "Of its 20 N atoms, the lower lead bonds to 1 and the upper to 1.", "As the halves relaxed, none of the film's 60 atoms moved by over 0.5 Å, and the furthest went 0.1 Å.", "r²SCAN found moments of up to 0.4 μB in the stack, 0.6 μB in the lower half, 0.4 μB in the upper half, 0.6 μB in the rigid lower half and 0.4 μB in the rigid upper half, counting the slab's far faces. The other methods' single points lost them, so those moments may be an artefact of r²SCAN."], "structure": {"about": "The relaxed slab. Its first 24 atoms and its next 24 are perfect crystal, which the lower and the upper lead continue.", "cell_A": [[9.31, 0.0, 0.0], [-4.655, 8.0626, 0.0], [0.0, 0.0, 44.0]], "atoms_A": [["Rh", -3.103, 5.375, 8.694], ["Rh", 1.552, 0.0, 8.694], ["Rh", 1.552, 2.688, 8.694], ["Rh", 1.552, 5.375, 8.694], ["Rh", 6.207, 0.0, 8.694], ["Rh", 6.207, 2.688, 8.694], ["Rh", -0.776, 4.031, 8.694], ["Rh", -0.776, 6.719, 8.694], ["Rh", 3.879, 1.344, 8.694], ["Rh", 3.879, 4.031, 8.694], ["Rh", 3.879, 6.719, 8.694], ["Rh", -0.776, 1.344, 8.694], ["Rh", -3.879, 6.719, 6.5], ["Rh", 0.776, 1.344, 6.5], ["Rh", 0.776, 4.031, 6.5], ["Rh", 0.776, 6.719, 6.5], ["Rh", 5.431, 1.344, 6.5], ["Rh", 5.431, 4.031, 6.5], ["Rh", -1.552, 5.375, 6.5], ["Rh", 3.103, 0.0, 6.5], ["Rh", 3.103, 2.688, 6.5], ["Rh", 3.103, 5.375, 6.5], ["Rh", 7.758, 0.0, 6.5], ["Rh", -1.552, 2.688, 6.5], ["Rh", -1.602, 7.749, 34.141], ["Rh", 3.053, 2.374, 34.141], ["Rh", 3.053, 5.061, 34.141], ["Rh", 3.053, 7.749, 34.141], ["Rh", 7.708, 2.374, 34.141], ["Rh", -1.602, 5.061, 34.141], ["Rh", 0.726, 6.405, 34.141], ["Rh", 5.381, 1.03, 34.141], ["Rh", 5.381, 3.718, 34.141], ["Rh", 5.381, 6.405, 34.141], ["Rh", 0.726, 1.03, 34.141], ["Rh", 0.726, 3.718, 34.141], ["Rh", -0.826, 6.405, 36.335], ["Rh", 3.829, 1.03, 36.335], ["Rh", 3.829, 3.718, 36.335], ["Rh", 3.829, 6.405, 36.335], ["Rh", 8.484, 1.03, 36.335], ["Rh", -0.826, 3.718, 36.335], ["Rh", 1.502, 5.061, 36.335], ["Rh", 1.502, 7.749, 36.335], ["Rh", 6.157, 2.374, 36.335], ["Rh", 6.157, 5.061, 36.335], ["Rh", -3.153, 7.749, 36.335], ["Rh", 1.502, 2.374, 36.335], ["Rh", -0.777, 1.367, 15.366], ["Rh", -0.723, 3.996, 15.365], ["Rh", -0.781, 6.687, 15.225], ["Rh", 3.893, 1.38, 15.37], ["Rh", 3.782, 4.048, 15.304], ["Rh", 3.889, 6.718, 15.306], ["Rh", 1.568, 0.021, 15.183], ["Rh", 1.575, 2.66, 15.379], ["Rh", 1.528, 5.444, 15.281], ["Rh", 6.175, 0.012, 15.455], ["Rh", 6.24, 2.691, 15.252], ["Rh", -3.085, 5.401, 15.268], ["Rh", -1.545, 2.691, 13.077], ["Rh", -1.55, 5.365, 13.032], ["Rh", 3.128, 0.001, 13.042], ["Rh", 3.114, 2.673, 13.075], ["Rh", 3.102, 5.387, 13.063], ["Rh", 3.104, 8.054, 13.079], ["Rh", 0.757, 1.35, 13.066], ["Rh", 0.788, 4.045, 13.068], ["Rh", 0.763, 6.747, 13.031], ["Rh", 5.458, 1.348, 13.071], ["Rh", 5.423, 4.034, 13.067], ["Rh", -3.882, 6.714, 12.997], ["Rh", -2.327, 4.02, 10.862], ["Rh", -2.323, 6.72, 10.845], ["Rh", 2.324, 1.348, 10.864], ["Rh", 2.324, 4.024, 10.862], ["Rh", 2.327, 6.721, 10.865], ["Rh", 6.989, 1.342, 10.86], ["Rh", 0.002, 2.692, 10.869], ["Rh", 0.007, 5.374, 10.853], ["Rh", 4.652, 0.006, 10.845], ["Rh", 4.654, 2.683, 10.863], ["Rh", 4.649, 5.367, 10.853], ["Rh", -0.003, 0.006, 10.856], ["Rh", 0.712, 3.715, 27.618], ["Rh", 0.739, 6.385, 27.548], ["Rh", 5.377, 1.061, 27.52], ["Rh", 5.363, 3.707, 27.454], ["Rh", 5.34, 6.403, 27.473], ["Rh", 0.714, 1.01, 27.598], ["Rh", 2.996, 2.383, 27.525], ["Rh", 3.06, 5.068, 27.459], ["Rh", 3.104, 7.749, 27.481], ["Rh", 7.751, 2.382, 27.447], ["Rh", -1.596, 5.042, 27.541], ["Rh", -1.635, 7.734, 27.581], ["Rh", 1.509, 2.37, 29.81], ["Rh", 1.522, 5.057, 29.798], ["Rh", 1.509, 7.751, 29.761], ["Rh", 6.176, 2.382, 29.733], ["Rh", 6.154, 5.07, 29.76], ["Rh", -3.152, 7.738, 29.809], ["Rh", 3.836, 1.033, 29.771], ["Rh", 3.839, 3.714, 29.761], ["Rh", 3.825, 6.395, 29.771], ["Rh", 8.47, 1.028, 29.758], ["Rh", -0.833, 3.717, 29.775], ["Rh", -0.82, 6.404, 29.792], ["Rh", 2.276, 1.029, 31.981], ["Rh", 2.279, 3.715, 31.985], ["Rh", 2.275, 6.407, 31.978], ["Rh", 6.933, 1.035, 31.973], ["Rh", 6.932, 3.718, 31.974], ["Rh", -2.378, 6.4, 31.982], ["Rh", -0.045, 7.75, 31.968], ["Rh", 4.609, 2.375, 31.967], ["Rh", 4.607, 5.063, 31.965], ["Rh", 4.598, 7.753, 31.98], ["Rh", -0.055, 2.371, 31.992], ["Rh", -0.051, 5.055, 31.98], ["W", -2.045, 4.32, 21.513], ["W", 2.573, 4.325, 22.009], ["W", 8.368, 0.941, 23.977], ["W", 3.818, 1.725, 22.884], ["W", 0.199, 2.805, 22.107], ["W", 0.458, 5.244, 19.809], ["N", -1.795, 7.161, 18.286], ["N", 0.269, 0.691, 17.948], ["W", -1.412, 6.73, 22.74], ["W", 4.763, 3.141, 20.259], ["W", -0.86, 7.948, 20.075], ["W", -0.3, 0.841, 19.883], ["N", 2.165, 2.298, 21.878], ["W", -3.023, 6.505, 20.054], ["N", -0.062, 7.971, 23.797], ["N", 6.542, 3.106, 17.174], ["N", 1.692, 0.467, 20.252], ["W", 1.425, 4.92, 25.375], ["W", 1.847, 7.662, 20.387], ["W", 2.061, 2.627, 19.783], ["N", 1.878, 6.315, 18.538], ["N", 5.01, 1.272, 21.188], ["W", 3.748, 3.599, 25.319], ["N", 6.984, 0.947, 18.971], ["N", 0.164, 6.639, 21.315], ["W", -3.735, 6.816, 17.385], ["N", -2.573, 5.211, 23.321], ["N", 5.19, 5.051, 21.036], ["W", 1.573, 7.789, 25.481], ["W", 2.486, 1.031, 17.382], ["W", 6.215, 5.078, 25.402], ["W", 3.706, 5.876, 19.529], ["N", -0.984, 2.434, 25.38], ["N", 1.038, 4.475, 23.269], ["N", -1.333, 2.396, 20.94], ["W", 2.014, 4.476, 17.47], ["W", 6.251, 2.407, 25.214], ["W", 3.13, 7.754, 17.499], ["W", 6.567, 1.942, 22.36], ["W", -3.281, 7.773, 25.354], ["W", 5.322, 1.519, 17.803], ["W", 4.951, 4.24, 17.485], ["W", -0.956, 4.035, 24.071], ["W", 1.343, 0.398, 22.279], ["W", 0.193, 6.934, 17.541], ["W", 3.892, 6.64, 21.98], ["W", 0.196, 2.702, 17.605], ["W", 1.287, 6.517, 23.195], ["W", -0.777, 6.445, 25.443], ["N", 3.451, 3.987, 18.842], ["W", 1.085, 2.29, 25.427], ["W", -1.655, 4.995, 17.574], ["N", 4.93, 7.387, 23.639], ["N", -1.572, 5.0, 19.655], ["W", 4.974, 4.173, 23.005], ["W", 7.183, 2.964, 19.147], ["N", 2.458, 7.995, 22.381], ["W", 3.732, 1.036, 25.434], ["W", 3.767, 6.328, 25.058], ["N", 3.71, 1.624, 19.0]]}, "run_times": ["r²SCAN relaxation of a bulk crystal, in our DFT code (1 atoms): 6 s on 8 vCPUs (AMD EPYC).", "r²SCAN relaxation of the bulk crystals on their common plane lattice, in our DFT code (1 atoms): 7 s on 8 vCPUs (AMD EPYC).", "melting and quenching of the film with the learned potentials PET-MAD-XS and PET-MAD (180 atoms): 1,077 s on 16 vCPUs (AMD EPYC).", "r²SCAN relaxation of the stack, in our DFT code, 3 runs (180 atoms): 2,014 to 6,027 s each on 32 vCPUs (AMD EPYC).", "r²SCAN single point, in our DFT code, 14 runs (48 to 180 atoms): 52 to 335 s each on one H100.", "search for the weakest rigid cut with the learned potentials PET-MAD-XS and PET-MAD, 3 runs (180 atoms): 166 to 175 s each on 16 vCPUs (AMD EPYC, Intel Xeon).", "r²SCAN single point, in our DFT code, 11 runs (48 to 60 atoms): 2,165 to 8,030 s each on 16 vCPUs (AMD EPYC, Intel Xeon, Intel Xeon 6975P-C).", "r²SCAN relaxation of one of the parted halves, in our DFT code, 6 runs (48 atoms): 113 to 646 s each on 16 vCPUs (AMD EPYC, AMD EPYC 9755, Intel Xeon, Intel Xeon 6975P-C).", "r²SCAN single point, in our DFT code, in which at least one calculation stopped for want of memory, 3 runs (48 atoms): 743 to 861 s each on 16 vCPUs (AMD EPYC, Intel Xeon).", "PBEsol relaxation of a bulk crystal, in our DFT code (1 atoms): 5 s on 8 vCPUs (AMD EPYC).", "PBEsol single point, in our DFT code, 4 runs (48 to 60 atoms): 304 to 1,422 s each on 16 vCPUs (Intel Xeon).", "RPBE relaxation of a bulk crystal, in our DFT code (1 atoms): 5 s on 8 vCPUs (AMD EPYC).", "RPBE single point, in our DFT code, 4 runs (48 to 60 atoms): 335 to 2,269 s each on 16 vCPUs (AMD EPYC, Intel Xeon).", "r²SCAN relaxation of one of the parted halves, in our DFT code, 2 runs (132 atoms): 675 to 1,463 s each on 32 vCPUs (Intel Xeon).", "PBEsol single point, in our DFT code, 5 runs (120 to 180 atoms): 31 to 50 s each on one H100.", "RPBE single point, in our DFT code, 4 runs (120 to 180 atoms): 36 to 66 s each on one H100.", "r²SCAN single point, in our DFT code, 3 runs (120 to 132 atoms): 6,504 to 13,792 s each on 32 vCPUs (Intel Xeon).", "RPBE single point, in our DFT code (120 atoms): 898 s on 32 vCPUs (AMD EPYC).", "r²SCAN transmission in our DFT code, 3 runs (300 atoms): 184 to 193 s each on one H100.", "PBEsol transmission in our DFT code (300 atoms): 170 s on one H100.", "LAK transmission in our DFT code (300 atoms): 247 s on one H100.", "r²SCAN relaxation of one of the parted halves, in our DFT code (132 atoms): 39 s on one H100."]}